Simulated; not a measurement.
{"compound": "Co(C8H7F3NO2)2", "formula": "C16H14CoF6N2O4", "g_per_mol": 471.2, "ligands_with_charges_guessed_from_their_bond_lengths": {"C8H7F3NO2": "Cc1nc(C=C([O-])C(F)(F)F)oc1C, bound by 1 N and 1 O"}, "crystal": "The start is a measured structure (at 293 K, Büyükyazi et al., 2017, doi:10.1039/C7DT02757E; COD 7044080). As it's used here, it's in P2_1/c and is made of molecules, with 4 C16H14CoF6N2O4 in a primitive cell.", "method": "Plane-wave PAW DFT in VASP 6.6.1, at 520 eV, without spin–orbit coupling. rev-vdW-DF2 relaxed the crystal, with its cell and in its starting symmetry unless a mode at Γ proved clearly unstable, and the free molecule. r²SCAN-D4, r²SCAN+rVV10 and, in all but the dearest crystals, PBE0-D4 are single points on those structures. The compound is taken to stay this crystal and to evaporate whole: melting, other crystal forms, the loss of a ligand and decomposition weren't calculated, so a value doesn't show that it can be sublimed. Each molecule is in a cube that keeps it over 9 Å from its images, with a dipole correction. The crystal's k-mesh is 2×2×1 for its energies, in a primitive cell of 8.3×11.5×19.5 Å, and repeats over at least 10.5 Å for its relaxation. PBE0's exact exchange is cut off at 7 Å in both phases. No larger or smaller molecule was tried in the vapour. Its vibrations weren't calculated, so it has no vapour pressure, and the crystal's stability is untested.", "known_errors": ["In a check against measurements, rev-vdW-DF2 met our marks for enthalpies and temperatures, but missed our mark for changes between like compounds. They're mostly halides, carbonyls, cyclopentadienyls and β-diketonates, with no amide or alkoxide. Some vibrations, single points and gases' shapes were redone after its first scores.", "On 69 measured crystals the enthalpy's mean error was 13% in rev-vdW-DF2, 13% in r²SCAN-D4, 19% in r²SCAN+rVV10 and 11% in PBE0-D4, with biases of +8%, +3%, +17% and +3%. Part of that is the measurements', as two of one compound differ by 13% on average, in the 39 that have several. In rev-vdW-DF2 the change between 92 like pairs was off by 14 kJ/mol (81% of its mean size), with the right sign in 40 of the 53 changes of 10 kJ/mol or more.", "On 29, the kelvins at which a measured pressure is reached were off by 8%, 12%, 8% and 12%, in that order of methods, and the pressures by a mean 1.0, 1.6, 1.0 and 1.7 powers of ten. For the 16 metal-organics, hypothetical packings included, log10 of the calculated pressure over the measured one averaged +1.2, +1.9, +0.1 and +2.4, and 9 M(acac)3's entropies of sublimation were 12 to 20% too high, which r²SCAN+rVV10's high enthalpies offset.", "Hypothetical packings were off by 24% in 25 enthalpies and 15% in 6 temperatures, in rev-vdW-DF2. The worst temperature, ZrBr4's, was off by -44%.", "A second DFT program, our DFT code, repeated 44 early crystals' static energies on the same structures. It differed by a mean 1.5% in r²SCAN+rVV10, but was always lower in rev-vdW-DF2: by 4 to 7% for compounds with carbon, and by up to 18% for halides.", "In small crystals, 680 eV (six tested) or finer grids (five) moved the static energies by 0.6% at most. Another 3 Å on the least vacuum and the mesh's least repeat (eleven) moved them by up to 0.3%, or 2% in SbI3. A larger cell for the vibrations moved six crystals' entropies by up to 1.6%, and their lowest optical modes by up to 7%, but in 39 whose first cell had forces of over 0.04 eV/Å it moved the entropy by up to 6%, and in 17 of those a low mode by 10 to 58%. ", "For a random 30 early molecules of over 35 atoms, a longer search of the gas's shapes, from another seed, gained at most 0.6 kJ/mol (0.3% of the static energy). "], "spin": {"net_unpaired_electrons": "3", "about": "The lowest that was found in r²SCAN, for the molecule in its starting shape. It's held in both phases, with the crystal's molecules parallel.", "others_in_kJ_per_mol_above_it": {"1": 73, "5": 276}}, "sublimation": [{"change": "Co(C8H7F3NO2)2, crystal → Co(C8H7F3NO2)2, gas", "static_energy_kJ_per_mol": {"rev-vdW-DF2": 140.8, "r²SCAN-D4": 134.8, "r²SCAN+rVV10": 156.2, "PBE0-D4": 127.3, "range": "28.9 kJ/mol, 21% of their mean size"}, "enthalpy_at_298_K_kJ_per_mol_guessed_as_2RT_less": {"rev-vdW-DF2": 135.9, "r²SCAN-D4": 129.9, "r²SCAN+rVV10": 151.2, "PBE0-D4": 122.4, "range": "28.8 kJ/mol, 21% of their mean size"}}], "parts_of_the_first_static_energy_kJ_per_mol": {"parting_the_rigid_molecules_in_rev-vdW-DF2": 151.3, "their_relaxing_in_the_gas_in_rev-vdW-DF2": -10.5, "the_D4_term_of_r²SCAN-D4": 80.2, "the_D4_term_of_PBE0-D4": 134.0}, "in_rev-vdW-DF2": {"mean_bonds_Å": {"measured": {"Co–O": 1.937, "Co–N": 1.983}, "relaxed_crystal": {"Co–O": 1.934, "Co–N": 1.948}, "gas": {"Co–O": 1.919, "Co–N": 1.945}}, "crystal": {"density_g_per_cm3": 1.703, "short_contacts_between_molecules_Å": {"F···H": 2.38, "F···F": 2.65, "O···H": 2.49, "Co···C": 3.57}, "space_group": "P2_1/c", "hall_symbol": "-P 2ybc", "cell_Å_and_degrees": [8.314, 11.475, 19.452, 90.0, 97.911, 90.0], "fractional_sites": "Co 0.4937 0.0809 0.7356; F 0.9293 0.0576 0.5744; F 0.0283 0.2327 0.5988; F 0.9449 0.1263 0.6806; F 0.6290 0.0409 0.9746; F 0.8720 0.1166 0.9755; F 0.8167 0.9431 0.9305; O 0.4643 0.8670 0.5679; O 0.8206 0.3471 0.7606; O 0.2688 0.1135 0.7007; O 0.5777 0.0474 0.8311; N 0.5160 0.9547 0.6704; N 0.6267 0.2183 0.7271; C 0.2537 0.9950 0.5974; C 0.7780 0.2016 0.8454; C 0.4089 0.9430 0.6131; C 0.7382 0.2524 0.7790; C 0.6151 0.8277 0.6002; C 0.7561 0.3731 0.6923; C 0.6463 0.8807 0.6633; C 0.6371 0.2939 0.6717; C 0.1951 0.0718 0.6425; C 0.6978 0.1052 0.8656; C 0.7050 0.7452 0.5613; C 0.8293 0.4712 0.6584; C 0.7846 0.8684 0.7199; C 0.5321 0.2788 0.6042; C 0.0246 0.1212 0.6238; C 0.7551 0.0528 0.9364; H 0.1789 0.9695 0.5494; H 0.8748 0.2415 0.8810; H 0.7367 0.7851 0.5133; H 0.6336 0.6661 0.5467; H 0.8183 0.7193 0.5937; H 0.8344 0.5499 0.6911; H 0.7558 0.4898 0.6083; H 0.9537 0.4499 0.6488; H 0.7412 0.8395 0.7682; H 0.8486 0.9519 0.7304; H 0.8726 0.8038 0.7065; H 0.5592 0.1957 0.5795; H 0.5511 0.3499 0.5686; H 0.4029 0.2782 0.6114"}, "gas": {"Co(C8H7F3NO2)2": {"search": "The learned potential OrbMol-v2 relaxed 16 shaken starts, with any groups turned, and no other isomer tried. DFT relaxed the shape that it has in the crystal's start, and the potential's lowest. They ended within 0.3 kJ/mol.", "ligand_atoms_at_bonding_distance": "Co has 2 N and 2 O", "dipole_D_in_r²SCAN": 8.48, "structure_Å": "Co -0.095 0.049 -0.025; F 0.561 2.295 -4.746; F 1.116 3.431 -2.949; F -1.000 3.065 -3.406; F -4.224 -0.349 2.008; F -3.396 -0.820 3.986; F -3.287 -2.302 2.368; O 1.239 -2.297 -3.073; O 1.162 1.049 3.716; O -0.071 1.422 -1.367; O -1.682 -0.511 0.897; N 0.582 -1.377 -1.161; N 0.889 0.612 1.555; C 0.718 0.051 -3.184; C -0.958 0.073 3.120; C 0.826 -1.153 -2.454; C 0.320 0.558 2.761; C 1.246 -3.290 -2.095; C 2.325 1.434 3.050; C 0.843 -2.730 -0.922; C 2.160 1.168 1.726; C 0.289 1.225 -2.599; C -1.844 -0.417 2.182; C 1.652 -4.646 -2.521; C 3.404 2.018 3.875; C 0.650 -3.318 0.429; C 3.061 1.389 0.564; C 0.238 2.499 -3.435; C -3.190 -0.964 2.645; H 0.985 0.033 -4.237; H -1.233 0.096 4.171; H 2.677 -4.649 -2.924; H 0.984 -5.035 -3.307; H 1.615 -5.334 -1.667; H 3.064 2.930 4.390; H 4.260 2.280 3.240; H 3.748 1.309 4.645; H -0.395 -3.199 0.759; H 1.288 -2.811 1.172; H 0.899 -4.387 0.436; H 3.277 0.438 0.050; H 4.014 1.834 0.879; H 2.588 2.059 -0.171"}}}, "run_times": ["r²SCAN single point on a molecule, to choose its spin, in VASP, 3 runs (43 atoms): 164 to 320 s each on 16 vCPUs (AMD EPYC).", "rev-vdW-DF2 relaxation of a crystal and its cell in VASP (172 atoms): 5,951 s on 16 vCPUs (AMD EPYC).", "single points on a crystal, up to r²SCAN+rVV10, in VASP (172 atoms): 2,443 s on 16 vCPUs (AMD EPYC).", "single points on a crystal, up to PBE0, in VASP (172 atoms): 19,672 s on 32 vCPUs (AMD EPYC).", "rev-vdW-DF2 single point on a molecule in its crystal's shape, in VASP (43 atoms): 2,202 s on 16 vCPUs (Intel Xeon).", "a search of a molecule's shapes, with the learned potential OrbMol-v2 (43 atoms): 62 s on 8 vCPUs (AMD EPYC).", "rev-vdW-DF2 relaxation of a molecule in VASP, 2 runs (43 atoms): 2,500 to 8,111 s each on 16 vCPUs (AMD EPYC).", "single points on a molecule, up to r²SCAN+rVV10, in VASP (43 atoms): 2,256 s on 16 vCPUs (AMD EPYC).", "single points on a molecule, up to PBE0, in VASP (43 atoms): 3,747 s on 16 vCPUs (AMD EPYC)."]}